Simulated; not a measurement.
{"material": "amorphous B₆₀N₃₄H₆ at 2.889 g/cm³", "family": "covalent amorphous films", "design": {"base": "B", "second": "N", "second_percent": 34, "third": "H", "third_percent": 6, "fourth": null, "fourth_percent": 0, "packing": 92}, "nominal_atomic_percent": {"B": 60.0, "H": 6.0, "N": 34.0}, "method": "One cell of this glass, which learned potentials quenched from the melt and DFT then relaxed. One cell's values scatter about the glass's. Springs hindered gas molecules from forming while it was hot, and where there is Si they also hinder any O from bonding to C or H. The density is an input. So fast a quench leaves far more dangling bonds than a real film has, and the composition may really crystallise or unmix. VASP then calculated the cells in r²SCAN+rVV10 at one k-point, without spin. A cell counts as relaxed if no force is over 0.15 eV/Å. A learned potential proposes how the ions follow a strain or a field, and directions in which it slides are pinned. That can leave one cell's modulus a fifth too high. The moduli are Voigt's averages, an upper bound. Neighbours are counted within 0.4 Å of the sum of their covalent radii but not across four-membered rings, and their means are over the atoms other than hydrogen. The mean bond length averages each kind of bond's median, and leaves out bonds to hydrogen. The formation energy is from the elements' crystals and molecules, whose runs had their own cutoff and k-meshes, with no correction. The electrons' responses are plain r²SCAN's. The spectrum is of independent electrons on a finer mesh, with the empty bands raised by HSE06's shift. The index is at 633 nm, from ε∞ in a finite field, with that spectrum's dispersion. A defect's absorption can pull a cell's index below √ε∞.", "check_against_measurements": {"summary": "Against measurements on deposited films, at their measured densities, this method's mean error, and its root-mean-square error in a change, were: Young's modulus 15% high and 31% (9 cases, and 4 with no value); index 31% high and 76% (10 cases, and 7 with no value); dielectric constant κ 4% low and 23% (13 cases, and 1 with no value). Over amorphous materials of all sorts, they were 1% high and 2% for 50 bond lengths, and 1% high and 13% for 53 coordination numbers. The index did no better than predicting no change. No formation energy or thermal conductivity was compared.", "properties": {"Young's modulus": {"bar": "missed, with an error in a change of 31%, against a bar of 22% and 143% for predicting no change", "least_change_taken_as_resolved": "37%"}, "dielectric constant κ": {"bar": "missed, with an error in a change of 23%, against a bar of 15% and 40% for predicting no change", "least_change_taken_as_resolved": "27%"}, "mean bond length": {"bar": "missed, with an error in a change of 2.7% among films, against a bar of 2% and 22% for predicting no change", "least_change_taken_as_resolved": "4%"}, "mean coordination number": {"bar": "missed, with an error in a change of 13% (15% among films), against a bar of 10% and 69% for predicting no change", "least_change_taken_as_resolved": "17%"}}, "failed": {"refractive index": "an error in a change of 76%, against a bar of 3.5% and 18% for predicting no change"}}, "atoms_in_the_cell": {"B": 61, "H": 6, "N": 35}, "density_g_per_cm3": 2.889, "youngs_modulus_gpa": 513.437, "mean_coordination": 4.25, "mean_bond_length_angstrom": 1.609, "formation_energy_ev_per_atom": -0.546, "pressure_gpa": 3.041, "static_dielectric_constant": 10.515, "refractive_index": 2.741, "bulk_modulus_gpa": 261.728, "shear_modulus_gpa": 218.848, "electronic_dielectric_constant": 6.557, "hse06_gap_between_levels_at_gamma_ev": 1.668, "failures": [], "structure_from_the_learned_potential": {"cubic_cell_side_angstrom": 8.725, "positions_angstrom": {"B": [[3.368, 4.393, 2.395], [5.733, 7.659, 8.16], [1.321, 8.464, 5.809], [5.889, 6.236, 3.331], [3.136, 6.114, 4.437], [5.771, 1.09, 0.323], [2.618, 3.634, 7.957], [0.023, 8.191, 0.85], [0.926, 5.362, 3.435], [4.091, 2.041, 4.61], [7.622, 4.04, 2.851], [6.614, 2.301, 4.473], [0.984, 6.348, 6.913], [1.405, 0.463, 1.608], [1.347, 3.08, 2.075], [8.541, 1.609, 7.287], [1.416, 5.27, 5.81], [6.297, 4.777, 0.867], [6.158, 4.624, 5.197], [5.995, 7.478, 2.046], [4.003, 1.231, 7.276], [5.061, 0.458, 3.979], [1.769, 6.562, 8.391], [2.456, 0.683, 6.799], [8.543, 3.713, 5.062], [2.195, 3.49, 4.432], [6.889, 0.551, 2.524], [0.95, 7.889, 4.098], [4.053, 3.149, 7.298], [8.551, 5.794, 1.117], [5.543, 2.779, 2.255], [8.268, 2.899, 8.362], [3.304, 4.678, 6.704], [3.906, 6.479, 6.991], [0.096, 7.695, 7.049], [1.016, 3.741, 8.484], [0.219, 1.698, 3.593], [7.273, 5.595, 7.511], [4.106, 3.714, 0.174], [8.488, 0.369, 6.162], [4.236, 5.796, 3.184], [1.7, 5.021, 7.63], [2.214, 6.845, 2.08], [3.764, 8.2, 0.598], [7.182, 3.106, 6.929], [7.997, 0.118, 7.951], [7.938, 2.224, 1.135], [3.478, 1.944, 1.149], [0.22, 1.178, 0.191], [7.6, 6.902, 2.886], [2.631, 0.582, 2.984], [4.76, 2.199, 6.133], [1.269, 2.145, 7.829], [5.399, 7.198, 5.597], [5.767, 0.81, 6.515], [7.458, 0.012, 4.883], [1.057, 1.613, 6.113], [7.88, 6.28, 5.134], [5.058, 4.48, 7.43], [4.185, 6.151, 0.599], [3.015, 8.424, 5.411]], "H": [[3.184, 2.797, 4.21], [8.279, 3.59, 6.291], [1.286, 3.854, 1.008], [2.102, 0.129, 7.79], [5.078, 4.197, 4.997], [4.279, 4.489, 3.33]], "N": [[6.381, 4.037, 2.063], [4.237, 0.976, 0.231], [3.533, 0.587, 4.226], [7.538, 1.176, 3.856], [3.73, 7.081, 5.519], [1.119, 0.447, 3.203], [8.407, 5.408, 2.531], [1.774, 6.639, 3.538], [6.482, 1.711, 1.428], [2.217, 1.783, 1.785], [4.157, 3.146, 1.59], [6.424, 0.256, 7.979], [0.913, 2.595, 4.846], [3.228, 6.989, 8.335], [5.368, 6.913, 7.061], [7.229, 3.694, 4.338], [6.443, 4.517, 6.819], [7.409, 5.52, 0.251], [5.144, 7.33, 0.77], [8.651, 2.773, 2.411], [1.973, 4.087, 3.021], [0.963, 6.76, 0.937], [7.603, 8.047, 1.849], [2.677, 4.714, 5.281], [2.743, 8.257, 1.774], [8.105, 6.418, 6.653], [5.882, 8.62, 5.265], [3.392, 5.821, 1.836], [5.308, 2.154, 3.707], [5.58, 8.628, 2.797], [6.314, 2.171, 6.05], [8.162, 7.456, 4.232], [0.292, 5.139, 4.834], [4.977, 4.942, 0.135], [6.311, 6.084, 4.81]]}}, "structure_relaxed_by_dft": {"cubic_cell_side_angstrom": 8.725, "positions_angstrom": {"B": [[3.387, 4.353, 2.373], [5.759, 7.679, 8.158], [1.353, 8.269, 5.932], [5.922, 6.282, 3.343], [3.192, 6.059, 4.436], [5.707, 1.089, 0.341], [2.62, 3.721, 8.026], [8.648, 8.662, 0.873], [0.93, 5.355, 3.447], [4.106, 2.013, 4.615], [7.609, 4.052, 2.853], [6.598, 2.328, 4.474], [1.06, 6.463, 6.871], [1.42, 0.355, 1.627], [1.314, 3.065, 2.009], [8.536, 1.636, 7.2], [1.427, 5.267, 5.82], [6.336, 4.793, 0.85], [6.164, 4.649, 5.179], [6.07, 7.519, 1.995], [3.915, 1.311, 7.332], [5.064, 0.37, 4.037], [1.824, 6.467, 8.427], [2.429, 0.674, 6.759], [8.526, 3.724, 5.068], [2.177, 3.502, 4.395], [6.854, 0.568, 2.579], [1.0, 7.839, 4.145], [4.017, 3.132, 7.308], [8.644, 5.773, 1.122], [5.517, 2.788, 2.25], [8.14, 2.941, 8.287], [3.292, 4.622, 6.668], [3.97, 6.423, 7.009], [0.025, 7.701, 7.16], [0.937, 3.8, 8.399], [0.237, 1.695, 3.604], [7.268, 5.636, 7.507], [4.061, 3.743, 0.191], [8.521, 0.348, 6.177], [4.295, 5.76, 3.188], [1.629, 5.001, 7.487], [2.25, 6.728, 2.074], [3.773, 8.173, 0.625], [7.1, 3.196, 6.93], [7.933, 0.192, 7.912], [7.86, 2.252, 1.138], [3.421, 1.925, 1.155], [0.058, 1.387, 0.054], [7.7, 6.919, 2.873], [2.663, 0.412, 3.053], [4.752, 2.201, 6.154], [1.181, 2.25, 7.816], [5.437, 7.195, 5.616], [5.795, 0.837, 6.517], [7.487, 0.015, 4.889], [1.11, 1.668, 6.131], [7.923, 6.287, 5.141], [5.026, 4.498, 7.393], [4.249, 6.127, 0.623], [3.043, 8.362, 5.455]], "H": [[3.127, 2.691, 4.178], [8.263, 3.593, 6.284], [1.15, 3.916, 0.96], [2.056, 0.194, 7.787], [5.074, 4.247, 4.972], [4.294, 4.441, 3.346]], "N": [[6.376, 4.049, 2.056], [4.191, 0.956, 0.24], [3.553, 0.515, 4.262], [7.543, 1.179, 3.868], [3.781, 7.039, 5.543], [1.168, 0.413, 3.259], [8.388, 5.457, 2.567], [1.82, 6.598, 3.556], [6.433, 1.678, 1.464], [2.124, 1.766, 1.657], [4.132, 3.122, 1.599], [6.354, 0.323, 7.949], [0.91, 2.613, 4.819], [3.266, 6.937, 8.34], [5.438, 6.902, 7.076], [7.218, 3.704, 4.335], [6.417, 4.567, 6.772], [7.442, 5.571, 0.252], [5.181, 7.354, 0.771], [8.627, 2.771, 2.391], [1.974, 4.06, 2.976], [1.192, 6.4, 0.99], [7.591, 8.091, 1.839], [2.707, 4.727, 5.227], [2.772, 8.195, 1.807], [8.12, 6.437, 6.652], [5.91, 8.619, 5.294], [3.493, 5.79, 1.871], [5.293, 2.178, 3.71], [5.585, 8.564, 2.86], [6.313, 2.199, 6.053], [8.201, 7.458, 4.23], [0.297, 5.12, 4.839], [5.016, 4.933, 0.131], [6.354, 6.102, 4.789]]}}, "run_times": ["melt and quenches on learned NEPs in LAMMPS, and an anneal on PET-MAD-S 1.6, 6 runs (102 to 106 atoms): 5,806 to 6,211 s each on 4 vCPUs (AMD EPYC).", "r²SCAN+rVV10 relaxation in VASP, 6 runs (102 to 106 atoms): 343 to 1,263 s each on 16 vCPUs (AMD EPYC, Intel Xeon).", "r²SCAN response to a field in VASP, 4 runs (102 to 104 atoms): 439 to 918 s each on 16 vCPUs (AMD EPYC, Intel Xeon).", "r²SCAN+rVV10 force constants in VASP, 4 runs (102 to 104 atoms): 363 to 1,172 s each on 16 vCPUs (AMD EPYC, Intel Xeon).", "r²SCAN+rVV10 elastic constants in VASP, 6 runs (102 to 106 atoms): 447 to 1,070 s each on 16 vCPUs (AMD EPYC, Intel Xeon).", "HSE06 levels in VASP, 4 runs (102 to 104 atoms): 42 to 70 s each on 16 vCPUs (AMD EPYC, Intel Xeon).", "r²SCAN optical spectrum in VASP, 4 runs (102 to 104 atoms): 161 to 510 s each on 16 vCPUs (AMD EPYC, Intel Xeon)."]}